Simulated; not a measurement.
{"formula": "La2RuRhP2O2", "space_group": "P-4m2", "property": "orbital make-up of the electronic states", "method": {"name": "r²SCAN, with Löwdin's projections of the states", "program": "our DFT code", "known_error": "In our tests on 61 crystals, our DFT code and VASP agreed within 0.05 eV on a centre and 1 point on a share nine times in ten, but another choice of orbitals often changes a share by 10 to 60% of itself, and typically moves a centre by 0.1 eV, or by 0.3 for an early metal's d and 0.7 for a metal's p."}, "notes": ["Our DFT code projects the states on free atoms' orbitals, made orthogonal by Löwdin's method, and our own script averages over energy, so counts and shares are approximate.", "A shell's centre is the mean energy of the middle 80% of its filled states, over all its element's atoms, and its marks are the means around their 10% and 90% points. Its count includes its share of the bonds, so a formally empty shell has one too.", "What a shell has below the lowest energy that is counted, as in the 2s bands of N, O and F, is left out, so its count can be short.", "Energies are from the Fermi level, and states are counted down to −12 eV. A shell may have gaps between its marks, so its centre is a mean and needn't be a level. Weight in a distant band can pull a mark far out, and the centre too.", "Densities of states are of both spins, and are converged to about 5%, except beside narrow peaks and in dips. Those at the Fermi level are averaged over about 0.1 eV, so beside a steep edge they take in its tail.", "The rest of the states lies in shells that aren't named, such as most elements' outer s, or in no orbital, as between the atoms. Most metals' empty p shells aren't projected on, so their neighbours' counts and shares take in part of that weight.", "The d shell of La is wide enough to take in part of the neighbours' states, so its weight in the filled states and at the Fermi level can be too high.", "The f shell of La is empty in the free atom, so its count is mixed in from other states, and its weight in the filled states and at the Fermi level depends much on the projection."], "structure": {"cell": {"a": 4.015, "c": 8.612}, "sites": [["La", "2g", 0, 0.5, 0.3553], ["Ru", "1a", 0, 0, 0], ["Rh", "1b", 0.5, 0.5, 0], ["P", "2g", 0, 0.5, 0.8608], ["O", "1c", 0.5, 0.5, 0.5], ["O", "1d", 0, 0, 0.5]], "relaxed_in": "r²SCAN", "starting_structure": "a calculated one from the Open Quantum Materials Database"}, "values": {"filled_shells": {"La 5d": {"electrons_per_atom": 1.4, "centre_eV": -4.45, "lower_mark_eV": -6.1, "upper_mark_eV": -1.9}, "La 4f": {"electrons_per_atom": 0.2, "centre_eV": -3.6, "lower_mark_eV": -4.9, "upper_mark_eV": -1.3}, "Ru 4d": {"electrons_per_atom": 7.4, "centre_eV": -3.3, "lower_mark_eV": -6.2, "upper_mark_eV": -1.4}, "Rh 4d": {"electrons_per_atom": 8.3, "centre_eV": -3.81, "lower_mark_eV": -6.2, "upper_mark_eV": -1.8}, "P 3p": {"electrons_per_atom": 3.5, "centre_eV": -4.59, "lower_mark_eV": -6.3, "upper_mark_eV": -1.6}, "O 2p": {"electrons_per_atom": 4.6, "centre_eV": -4.24, "lower_mark_eV": -5.1, "upper_mark_eV": -3.3}}, "states_at_the_fermi_level_per_eV_per_atom": 0.15, "mean_states_per_eV_per_atom_in_ranges_from_the_fermi_level": {"−1.5 to 0 eV": 0.21, "−0.3 to 0 eV": 0.13, "0 to 0.3 eV": 0.17, "0 to 1.5 eV": 0.48}, "shares_at_the_fermi_level_percent": {"P 3p": 29, "Ru 4d": 22, "La 5d": 16, "Rh 4d": 14, "La 4f": 5, "O 2p": 3, "the rest": 11}, "states_at_the_fermi_level_per_eV_per_atom_of_its_element": {"La 5d": 0.093, "La 4f": 0.029, "Ru 4d": 0.26, "Rh 4d": 0.17, "P 3p": 0.17, "O 2p": 0.019}}, "ground_state": {"method": "r²SCAN", "program": "our DFT code", "energy_above_hull_meV_per_atom": 0, "magnetic_order": "none"}, "notes_on_the_results": {"notes": ["Within 1.5 eV of the Fermi level the density of states, per eV and atom and averaged over about 0.1 eV, is highest (0.73) at +0.90 eV. Within 1.5 eV of the Fermi level it is lowest (0.10) at −0.50 eV."]}, "run_times": {"this_property": ["Our DFT code, r²SCAN single point with density of states (8 atoms, 324 k-points, 2,048-point k-mesh for the density of states): 39 s on 4 vCPUs (AMD EPYC)."]}}